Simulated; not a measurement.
{"formula": "Sc2Zn6Sn3", "space_group": "P-62m", "property": "relaxed structure and formation energy", "method": {"name": "r²SCAN", "program": "dft", "known_error": "On alloys and other crystals with few anions or none in our tests, it missed measured formation enthalpies by 0.05 eV per atom and volumes by 1.5% on average. Its competing phases and elements may have used any of our builds. Put on one zero, their energies agreed within 0.13 meV per atom in nine of ten, but about one magnetic run in fifty ended in another state."}, "notes": ["The values with spin–orbit coupling rest on a further run, with no atom moved. All the others leave it out.", "The hull is built from a list of measured and predicted phases of these elements, in the same method. Most of those were relaxed by a learned potential and then loosely by DFT, which in a few left the potential's cell as it was.", "In our tests the cohesive energies of 22 transition metals missed by 0.4 eV per atom on average, and a compound carries its elements' errors in proportion.", "The states at the Fermi level are averaged over about 0.1 eV.", "A label such as Zn1 counts that element's sites, in the structure's order.", "The formation energy is relative to hcp Sc (ferromagnetic in r²SCAN, unlike the real metal; the moments lower that metal by about 40 meV per Sc atom), hcp Zn and grey Sn.", "Our list of phases has no other structure of this formula, so none was compared.", "r²SCAN puts grey tin, the reference for Sn, about 0.1 eV per atom too far below white tin, the metal (against the real difference in Mehl et al., arXiv:2010.07168). So a metal's formation energy can be about 0.1 eV too high for each Sn atom, as our fit to measured intermetallics also finds, with a wide scatter. That changes its energy above the hull only where elemental Sn is a competing phase."], "values": {"formation_energy_eV_per_atom": -0.155, "energy_above_hull_meV_per_atom": 145, "cohesive_energy_eV_per_atom": 2.58, "band_gap_eV": 0.0, "states_at_fermi_level_per_eV_per_atom": 0.22, "unenhanced_sommerfeld_coefficient_mJ_per_K2_per_mol_of_atoms": 0.52, "density_g_per_cm3": 6.53, "volume_Å3_per_atom": 19.38, "magnetic_order": "none", "formation_energy_with_spin_orbit_eV_per_atom": -0.156, "band_gap_with_spin_orbit_eV": 0.0, "states_at_fermi_level_with_spin_orbit_per_eV_per_atom": 0.22, "dimensions_of_bonding": 3, "is_polar": false, "nearest_neighbours_Å": {"Zn–Zn": 2.51, "Zn–Sn": 2.62, "Sc–Sn": 3.11}, "neighbours": {"Sc": "6 Sn at 3.11 Å and 9 Zn (3 at 3.32 and 6 at 3.58 Å)", "Zn1": "6 Zn (2 at 2.51 and 4 at 2.70 Å), 2 Sn at 2.66 Å and 2 Sc at 3.32 Å", "Zn2": "3 Sn (1 at 2.62 and 2 at 2.78 Å), 4 Zn at 2.70 Å and 4 Sc at 3.58 Å [2 more Zn at 3.45 Å]", "Sn": "5 Zn (1 at 2.62, 2 at 2.66 and 2 at 2.78 Å) and 4 Sc at 3.11 Å"}, "lowest_mixture_of_other_formulas": [{"formula": "Sc2Zn17", "space_group": "R-3m", "share_of_atoms": 0.461, "formation_energy_eV_per_atom": -0.212, "structure_is_by_analogy": true}, {"formula": "ScZnSn", "space_group": "P6_3/mmc", "share_of_atoms": 0.4, "formation_energy_eV_per_atom": -0.508, "structure_is_by_analogy": true}, {"formula": "Sn", "share_of_atoms": 0.139}], "energy_above_that_mixture_meV_per_atom": 145}, "structure": {"cell": {"a": 7.796, "c": 4.049}, "sites": [["Sc", "2c", "1/3", "2/3", 0], ["Zn", "3f", 0.1862, 0, 0], ["Zn", "3g", 0.7442, 0, 0.5], ["Sn", "3g", 0.4076, 0, 0.5]], "relaxed_in": "r²SCAN", "before_relaxation": {"source": "a guess, made by putting other elements into a known structure and scaling its cell", "space_group": "P-62m", "cell": {"a": 7.712, "c": 4.152}, "sites": [["Sc", "2c", "1/3", "2/3", 0], ["Zn", "3f", 0.1881, 0, 0], ["Zn", "3g", 0.709, 0, 0.5], ["Sn", "3g", 0.3776, 0, 0.5]]}}, "notes_on_the_results": {"notes": ["DFT reaches this structure both by itself and after a learned potential has taken the relaxation's first steps. No distortion of lower symmetry was looked for, except any that an order of spins or orbitals brings, so the crystal may be unstable against one.", "No lower state came from starting with parallel or opposed spins.", "Its electrons could fill whole bands, but these overlap the next by at least 1.24 eV."]}, "run_times": {"relaxation_and_ground_state": ["The learned potential PET-MAD, first guess at the structure, which DFT may not use (11 atoms): 18 s on 4 vCPUs (AMD EPYC).", "r²SCAN single point, 10 runs (11 atoms): from 13 s (250 k-points, light settings) to 24 s (225 k-points, spin-polarised, light settings) on 4 vCPUs (AMD EPYC), summing to 3.1 min.", "r²SCAN single point, 3 runs (22 atoms, spin-polarised, light settings): from 11 s (5×5×5 k-mesh) to 22 s (162 k-points) on 16 vCPUs (AMD EPYC), summing to 45 s.", "r²SCAN relaxation (11 atoms, 225 k-points, 5 steps): 13 s on 16 vCPUs (AMD EPYC).", "r²SCAN relaxation (11 atoms, 112 k-points, 6 steps): 26 s on 4 vCPUs (AMD EPYC).", "r²SCAN single point with band energies (11 atoms, 250 k-points, bands at 120 k-points): 13 s on 16 vCPUs (AMD EPYC).", "r²SCAN single point with density of states (11 atoms, 112 k-points, 896-point k-mesh for the density of states): 21 s on 4 vCPUs (AMD EPYC).", "r²SCAN+SOC single point with density of states (11 atoms, 112 k-points, 896-point k-mesh for the density of states): 24 s on 16 vCPUs (AMD EPYC).", "Together these used 42 vCPU-minutes."]}}